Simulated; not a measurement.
{"material": "AlN with Lu on 8.33% of the cation sites, as a (0001) film at -1% biaxial strain", "series": ["AlN with 4 X on cation sites, in a cell of 48 formula units, as a film at -1% strain: the element X changes", "AlN with 4 Lu on cation sites, in a cell of 48 formula units, as a film: the strain changes", "AlN with n Lu on cation sites, in a cell of 48 formula units, as a film at -1% strain: the number n changes"], "method": "Plane-wave PAW DFT in our DFT code, with static nuclei, in a neutral periodic cell of 48 formula units, Al44Lu4N48. Structures were searched with the learned potential PET-MAD, which also proposed the steps, and relaxed on r²SCAN+rVV10's forces at the k-point (¼, ¼, ¼). Values in r²SCAN, PBEsol and LDA are each relaxed again in that functional, on its own lattice, and HSE06's are single points on the r²SCAN+rVV10 structures. Energies, gaps and charges are taken on four k-points that include Γ, after a search for lower electronic states, which also tries spin in the main method, and in the others if the gap is narrow. A gap is between the last filled and the first empty level there, a defect's included. The smooth cutoff is centred at 570 eV, or 510 eV in HSE06. The film is a bulk cell with no surfaces, whose plane is held at this strain from the same composition's stress-free wurtzite phase (positive is tensile). Its height is free. The cations are in one fixed quasi-random arrangement. Coordinations are Hoppe's effective ones, with their weighted bond lengths. The layered structure is the wurtzite's own cell, relaxed with each column's mean buckling held at zero, so it needn't be a minimum. Two cells' levels are lined up by the mean electrostatic potential at their N atoms. There is no vibrational, surface or interface energy.", "known_errors": ["The checks against measurements give mean differences, for r²SCAN+rVV10 unless another method is named. Our marks were set beforehand. A value's is in brackets, and changes between compositions or stresses have to be within 50% of their size, with 80% going the right way.", "The lattice constant a, against AlScN and GaScN films: 0.8% off on 13 values (mark 1%); the changes are 31% off; 9 of 9 go the right way. This met our marks.", "The ratio c/a, against AlScN, AlBN, GaScN and ZnMgO films: 0.9% off on 20 values (mark 1.5%); the changes are 33% off; 12 of 12 go the right way. This met our marks.", "The HSE06 gap, against AlScN, AlBN, AlYN and ZnMgO films: 12% off on 13 values (mark 10%); the changes are 39% off; 7 of 8 go the right way. This missed our marks.", "The dopant's share past which rock salt is lower than wurtzite, against where it first appears in films: 33% off on 4 values (mark 25%). This missed our marks. It's 49% against 35 to 40% in AlScN, 37% against 58% in ZnMgO, and 19% against 30% in AlCrN.", "Other dopants weren't checked, nor the effects of vacancies or strain.", "VASP's r²SCAN+rVV10 differs by 1% on 7 energies (of 339 meV per formula unit on average).", "In undoped crystals, on 33 energies (of 350 meV per formula unit on average), the differences from the RPA are 3% for r²SCAN+rVV10, 5% for r²SCAN, 9% for PBEsol, 6% for LDA and 4% for HSE06.", "A doped cell's stress-free phases are searched twice, the second time harder. So a lower form may remain.", "Another quasi-random arrangement of the dopants changed 36 energies between phases by 5% on average, and 27 meV per formula unit at most."], "energy_over_the_wurtzite_phase_meV_per_formula_unit": {"layered hexagonal (held flat)": {"r²SCAN+rVV10": 481.6, "r²SCAN": 485.0, "PBEsol": 440.1, "LDA": 450.8, "HSE06": 481.3, "methods_agree_on_the_sign": "yes"}}, "lowest_of_these": {"r²SCAN+rVV10": "wurtzite", "r²SCAN": "wurtzite", "PBEsol": "wurtzite", "LDA": "wurtzite", "HSE06": "wurtzite"}, "changes": {"from": "AlN with Lu on 8.33% of the cation sites, as a (0001) film at 0% biaxial strain", "the layered hexagonal (held flat) phase's energy over the wurtzite phase's, in meV per formula unit": {"r²SCAN+rVV10": 79.6, "r²SCAN": 77.8, "PBEsol": 78.1, "LDA": 81.9, "HSE06": 78.2, "methods_agree_on_the_sign": "yes"}, "the wurtzite phase's gap, in eV": {"r²SCAN+rVV10": 0.09, "r²SCAN": 0.09, "PBEsol": 0.08, "LDA": 0.08, "HSE06": 0.09, "methods_agree_on_the_sign": "yes"}, "the wurtzite phase's last filled and first empty levels, in eV": {"HSE06": [-0.02, 0.07]}}, "phases": {"wurtzite": {"search": "PET-MAD relaxed 17 starts, of which 17 kept this phase, and r²SCAN+rVV10 refined 1.", "r²SCAN+rVV10": {"a_A": 3.125, "c_A": 5.044, "c_over_a": 1.614, "mean_u": 0.3809, "least_and_most_buckling_of_a_column_A": [0.47, 0.66], "volume_per_cation_site_A3": 21.33, "by_element": {"Al": {"coordination": 4.0, "bond_A": 1.888, "bader_charge_e": 2.5}, "Lu": {"coordination": 4.0, "bond_A": 2.125, "bader_charge_e": 1.92}, "N": {"coordination": 3.9, "bond_A": 1.896, "bader_charge_e": -2.45}}, "mean_stress_in_the_plane_GPa": -4.5}, "r²SCAN": {"a_A": 3.129, "c_A": 5.051}, "PBEsol": {"a_A": 3.133, "c_A": 5.053}, "LDA": {"a_A": 3.108, "c_A": 5.012}, "gap_eV": {"r²SCAN+rVV10": 4.5, "r²SCAN": 4.51, "PBEsol": 3.79, "LDA": 4.05, "HSE06": 5.27}}, "layered hexagonal (held flat)": {"r²SCAN+rVV10": {"a_A": 3.125, "c_A": 4.535, "c_over_a": 1.451, "mean_u": 0.5, "least_and_most_buckling_of_a_column_A": [0.0, 0.0], "volume_per_cation_site_A3": 19.18, "by_element": {"Al": {"coordination": 3.3, "bond_A": 1.803, "bader_charge_e": 2.52}, "Lu": {"coordination": 4.3, "bond_A": 2.082, "bader_charge_e": 1.89}, "N": {"coordination": 3.2, "bond_A": 1.81, "bader_charge_e": -2.47}}, "mean_stress_in_the_plane_GPa": -39.2}, "r²SCAN": {"a_A": 3.129, "c_A": 4.558}, "PBEsol": {"a_A": 3.133, "c_A": 4.525}, "LDA": {"a_A": 3.108, "c_A": 4.469}, "gap_eV": {"r²SCAN+rVV10": 3.31, "r²SCAN": 3.37, "PBEsol": 2.76, "LDA": 2.69, "HSE06": 4.05}, "last_filled_and_first_empty_levels'_shifts_from_the_wurtzite_phase_eV": {"HSE06": [1.43, 0.2]}}}, "r²SCAN+rVV10_structure_of_the_wurtzite_phase": {"cell_A": [[9.375, 0.0, 0.0], [0.0, 10.825, 0.0], [0.0, 0.0, 10.088]], "fractional_positions": {"Al": "0.9989 0.0021 0.0002; 0.1651 0.2504 0.9992; 0.0014 0.1668 0.2504; 0.1588 0.4151 0.2467; 0.9943 0.9994 0.5003; 0.1603 0.2517 0.4998; 0.9997 0.1670 0.7495; 0.1621 0.4179 0.7542; 0.9983 0.5007 0.9998; 0.1643 0.7496 0.0006; 0.0027 0.6673 0.2500; 0.1603 0.9159 0.2454; 0.9937 0.4983 0.5011; 0.1594 0.7534 0.4999; 0.0008 0.6656 0.7498; 0.1623 0.9161 0.7562; 0.3323 0.0002 0.0017; 0.5006 0.2467 0.0058; 0.3300 0.1714 0.2467; 0.5059 0.4089 0.2479; 0.5063 0.2452 0.4948; 0.3309 0.1618 0.7542; 0.3310 0.5018 0.0089; 0.4965 0.7522 0.9951; 0.3290 0.6768 0.2477; 0.5014 0.9199 0.2448; 0.5051 0.7535 0.5064; 0.3277 0.6713 0.7531; 0.5011 0.9171 0.7556; 0.6686 0.0005 0.9994; 0.8340 0.2491 0.9998; 0.6699 0.1638 0.2497; 0.8366 0.4110 0.2508; 0.6739 0.9972 0.4995; 0.8335 0.2485 0.4993; 0.6686 0.1599 0.7486; 0.8385 0.4154 0.7512; 0.6697 0.4967 0.0020; 0.8384 0.7530 0.9966; 0.8383 0.9206 0.2495; 0.6771 0.4985 0.5039; 0.8358 0.7506 0.5058; 0.6714 0.6697 0.7512; 0.8358 0.9174 0.7508", "Lu": "0.3331 0.9998 0.4944; 0.4998 0.4121 0.7506; 0.3305 0.5027 0.4838; 0.6665 0.6691 0.2475", "N": "0.0002 0.0047 0.1872; 0.1641 0.2511 0.1860; 0.9984 0.1638 0.4405; 0.1419 0.4087 0.4310; 0.0002 0.0014 0.6903; 0.1673 0.2507 0.6914; 0.9999 0.1672 0.9379; 0.1660 0.4175 0.9444; 0.9968 0.5017 0.1876; 0.1635 0.7501 0.1871; 0.9978 0.6635 0.4409; 0.1441 0.9109 0.4309; 0.9999 0.4994 0.6905; 0.1631 0.7535 0.6902; 0.0008 0.6655 0.9375; 0.1644 0.9165 0.9450; 0.3302 0.0028 0.1957; 0.5015 0.2435 0.1919; 0.3306 0.1880 0.4317; 0.5238 0.4082 0.4386; 0.3301 0.9954 0.7080; 0.4991 0.2260 0.6810; 0.3329 0.1677 0.9433; 0.4973 0.4158 0.9623; 0.3331 0.5018 0.2046; 0.4822 0.7610 0.1781; 0.3336 0.6939 0.4344; 0.5225 0.9097 0.4308; 0.3155 0.5097 0.6952; 0.4992 0.7506 0.6966; 0.3306 0.6666 0.9418; 0.5011 0.9194 0.9425; 0.6700 0.9997 0.1871; 0.8358 0.2467 0.1893; 0.6715 0.1614 0.4381; 0.8345 0.4134 0.4394; 0.6689 0.9950 0.6897; 0.8323 0.2490 0.6894; 0.6667 0.1670 0.9388; 0.8347 0.4147 0.9391; 0.6713 0.4825 0.1859; 0.8527 0.7609 0.1823; 0.6689 0.6653 0.4602; 0.8347 0.9140 0.4395; 0.6852 0.5072 0.6901; 0.8375 0.7528 0.6942; 0.6678 0.6667 0.9453; 0.8342 0.9189 0.9381"}}, "run_times": ["one phase's search with PET-MAD, and its r²SCAN+rVV10 relaxations in our DFT code (96 atoms): 211 s on 4 vCPUs (AMD EPYC).", "one phase's search with PET-MAD, and its r²SCAN+rVV10 relaxations in our DFT code (96 atoms): 113 s on 8 vCPUs (AMD EPYC).", "one phase's r²SCAN+rVV10 relaxations in our DFT code as a clamped film, with starts and steps from PET-MAD (96 atoms): 120 s on 8 vCPUs (Intel Xeon).", "one route's r²SCAN+rVV10 relaxations and elastic bands in our DFT code, with starts and steps from PET-MAD (96 atoms): 701 s on 8 vCPUs (Intel Xeon).", "r²SCAN+rVV10 single points in our DFT code, with a search for lower electronic states and Bader charges (96 atoms): 1,019 s on 8 vCPUs (AMD EPYC).", "the phases, bands and saddle relaxed again in r²SCAN, in our DFT code, with steps from PET-MAD (96 atoms): 619 s on 8 vCPUs (Intel Xeon).", "r²SCAN single points in our DFT code, with a search for lower electronic states (96 atoms): 123 s on 8 vCPUs (Intel Xeon).", "the phases, bands and saddle relaxed again in PBEsol, in our DFT code, with steps from PET-MAD (96 atoms): 498 s on 8 vCPUs (Intel Xeon).", "PBEsol single points in our DFT code, with a search for lower electronic states (96 atoms): 67 s on 8 vCPUs (Intel Xeon).", "the phases, bands and saddle relaxed again in LDA, in our DFT code, with steps from PET-MAD (96 atoms): 508 s on 8 vCPUs (Intel Xeon).", "LDA single points in our DFT code, with a search for lower electronic states (96 atoms): 156 s on 8 vCPUs (Intel Xeon).", "HSE06 single points in our DFT code, with a search for lower electronic states (96 atoms): 24 s on one H100."]}